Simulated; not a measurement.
{"series": "Sn in place of Ni at the grain boundaries of NiSi (MnP type)", "what_changes": "the boundary", "about": "These values are gathered from the members' own records, and the series may have further members that aren't given here. A pair of members is compared in the methods that have both. The methods disagree on it if two put it in opposite orders, each by more than any stated margin, and it's otherwise too close to tell if one is within that margin. Signs are counted likewise. A percentage is null where the mean size is within the margin. Agreement between methods doesn't show that they're right.", "quantities": [{"quantity": "segregation energy, in eV: the guest's lowest form at the boundary less its lowest in the bulk, so negative where it's bound", "methods_and_checks": ["r²SCAN relaxations, from a learned potential's search, with the other methods as single points on those structures, scaled to their own lattices. They're at 0 K, with one guest in a small periodic cell. A guest is kept to its named sort of site, in the bulk too, though it may prefer another. In our tests on 6 cases in conducting compounds, twice the area moved the lowest segregation energy by 0.03 eV on average (3% of the mean size, and at most 0.05 eV), and the change in the work of separation by 0.02 eV on average (2% of the mean size, and at most 0.03 eV). Harder searches on other potentials found a form over 0.05 eV lower, in the bulk or at the boundary, in 1 of 20 random cases, and on the faces in 1 of 20. The wider cells were of NiAl, RuAl and TiN, the searches were in those, ZrN and TaN, and neither had a silicide or an antisite. Too few measurements could be compared to pass or fail our segregation energies in conducting compounds. Against the only one, a loosely measured free energy in NiAl, r²SCAN bound the guest too strongly, by 438% of the measured size."], "members": [{"member": "(011) twin boundary", "r²SCAN": -0.93, "PBEsol": -0.91, "RPBE": -0.82}, {"member": "(110) twin boundary", "r²SCAN": -0.8, "PBEsol": -0.77, "RPBE": -0.75}], "agreement": {"margin": 0.05, "all methods": {"on_each_member's_sign": {"agree": 2, "disagree": 0}, "on_each_pair's_order": {"agree": 1, "disagree": 0}}, "PBEsol against r²SCAN": {"on_each_member's_sign": {"agree": 2, "disagree": 0}, "on_each_pair's_order": {"agree": 1, "disagree": 0}, "mean_difference": 0.025, "mean_absolute_difference_as_percent_of_the_mean_size": 2.9, "mean_absolute_difference_in_changes_between_members_as_percent_of_their_mean_size": 7.7}, "RPBE against r²SCAN": {"on_each_member's_sign": {"agree": 2, "disagree": 0}, "on_each_pair's_order": {"agree": 1, "disagree": 0}, "mean_difference": 0.08, "mean_absolute_difference_as_percent_of_the_mean_size": 9.2, "mean_absolute_difference_in_changes_between_members_as_percent_of_their_mean_size": 46.2}}}, {"quantity": "change in the ideal work of separation, in eV for each guest, when the boundary is parted into two free faces, with the guest in its lowest form on or just under either face", "methods_and_checks": ["r²SCAN relaxations, from a learned potential's search, with the other methods as single points on those structures, scaled to their own lattices. They're at 0 K, with one guest in a small periodic cell. A guest is kept to its named sort of site, in the bulk too, though it may prefer another. In our tests on 6 cases in conducting compounds, twice the area moved the lowest segregation energy by 0.03 eV on average (3% of the mean size, and at most 0.05 eV), and the change in the work of separation by 0.02 eV on average (2% of the mean size, and at most 0.03 eV). Harder searches on other potentials found a form over 0.05 eV lower, in the bulk or at the boundary, in 1 of 20 random cases, and on the faces in 1 of 20. The wider cells were of NiAl, RuAl and TiN, the searches were in those, ZrN and TaN, and neither had a silicide or an antisite. Too few measurements could be compared to pass or fail our changes to cohesion in conducting compounds. r²SCAN had the right sign for 0 of 2 guests that mechanical tests find to strengthen NiAl's boundaries, or for 2 of 2 with the guest left where the cut finds it. No other compound was checked."], "members": [{"member": "(011) twin boundary", "r²SCAN": -2.95, "PBEsol": -2.93, "RPBE": -2.71}, {"member": "(110) twin boundary", "note": "Relaxed again without the guest, the host of the lowest form on the faces ends in another form, 0.30 eV below the clean parted cell in r²SCAN. The guest's energies there count from that host. If it takes that form only once the guest has gone, they're too high by as much. So its faces are metastable, and the value of a guest that disturbs them is unsure by up to about 0.3 eV.", "r²SCAN": -4.14, "PBEsol": -4.07, "RPBE": -3.77}], "agreement": {"margin": 0.05, "all methods": {"on_each_member's_sign": {"agree": 2, "disagree": 0}, "on_each_pair's_order": {"agree": 1, "disagree": 0}}, "PBEsol against r²SCAN": {"on_each_member's_sign": {"agree": 2, "disagree": 0}, "on_each_pair's_order": {"agree": 1, "disagree": 0}, "mean_difference": 0.045, "mean_absolute_difference_as_percent_of_the_mean_size": 1.3, "mean_absolute_difference_in_changes_between_members_as_percent_of_their_mean_size": 4.2}, "RPBE against r²SCAN": {"on_each_member's_sign": {"agree": 2, "disagree": 0}, "on_each_pair's_order": {"agree": 1, "disagree": 0}, "mean_difference": 0.305, "mean_absolute_difference_as_percent_of_the_mean_size": 8.6, "mean_absolute_difference_in_changes_between_members_as_percent_of_their_mean_size": 10.9}}}]}